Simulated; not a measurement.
{"formula": "LiUGeO5", "space_group": "C2/c", "property": "effective masses", "method": {"name": "r²SCAN+U without spin–orbit coupling or phonons, as the bare bands' conductivity masses, averaged over each edge's carriers at 300 K", "program": "The DFT code and BoltzTraP2 26.3.1"}, "notes": ["A carrier's mass is the harmonic mean over directions.", "The distance to the next band is the least at one k-point, among the states within 0.1 eV of the edge.", "The moments are held in their order, which a real crystal may have lost at 300 K. Another order, even of nearly the same energy, can halve or double a heavy mass.", "Values are capped at 50 mₑ. A heavier mass is only rough, and the interpolation's noise can make it far too light.", "These masses can depend strongly on the U, and with the same U two codes differed by a quarter in one of our tests. Real carriers in such a crystal may hop as small polarons, which are left out.", "In reality an actinide's 5f bands are much changed by spin–orbit coupling and by correlation, which are left out, so the figures for any edge that is made of them are only a rough guide.", "Coordinates of k are in the reciprocal axes of the conventional cell.", "The remaining notes are on the crystal's structure and ground state.", "The ground state's moments on uranium are the spins alone, without the orbital moments that spin–orbit coupling brings. The real moments on uranium, and their order, may be quite different, or they may vanish.", "In our tests on UO₂, CeO₂ and CeF₃, the gap in r²SCAN+U was about 1 to 3 eV too narrow (against the measured gaps in Chen and Kaltsoyannis, J. Phys. Chem. C 126, 11426, 2022; Lukens et al., Chemical Science, 2023; and Itoh et al., Journal of Luminescence, 2009).", "With spin–orbit coupling a gap in r²SCAN+U is usually too narrow, so it needn't be nearer the real one than the gap without.", "r²SCAN+U can choose the wrong magnetic order, or give one to a crystal that really has none."], "caution": "Some of these results are doubtful; see the notes after them.", "structure": {"cell": {"a": 6.239, "b": 9.812, "c": 7.852, "beta": 113.12}, "sites": [["Li", "4e", 0, 0.2845, 0.25], ["U", "4a", 0, 0, 0], ["Ge", "4e", 0, 0.7074, 0.25], ["O", "4e", 0, 0.0851, 0.25], ["O", "8f", 0.16, 0.1869, 0.66], ["O", "8f", 0.1762, 0.3998, 0.9285]], "relaxed_in": "r²SCAN+U (U = 1 eV on uranium)", "starting_structure": "a calculated one from the Alexandria database"}, "values": {"electron_mass_mₑ": 4.7, "electron_masses_by_direction_mₑ": {"along c": 2.3, "along b": 6.6, "normal to the bc plane": 17}, "electron_density_of_states_mass_mₑ": 10, "effective_density_of_conduction_states_at_300_K_per_cm3": 7.9e+20, "conduction_bottom_at": "Γ", "distance_to_the_next_conduction_band_of_its_spin_eV": 0.0, "hole_mass_mₑ": "over 50", "hole_masses_by_direction_mₑ": {"at 16° from [10−1]": "over 50", "at 2° from [101]": "over 50", "along b": "over 50"}, "hole_density_of_states_mass_mₑ": 44, "effective_density_of_valence_states_at_300_K_per_cm3": 7.3e+21, "valence_top_at": "zone-boundary point k = (0, 1, 0.5)", "distance_to_the_next_valence_band_of_its_spin_eV": 1.06}, "ground_state": {"method": "r²SCAN+U", "program": "dft", "energy_above_hull_meV_per_atom": 43, "magnetic_order": "antiferromagnetic"}, "notes_on_the_results": {"notes": ["The valence band comes within 0.02 eV of its top at Γ too.", "Holes, whose edge lies at the zone-boundary point k = (0, 1, 0.5): 1100 mₑ at 16° from [10−1], 3000 at 2° from [101] and 4100 along b, with a harmonic mean of 2100. Their band comes within 0.02 eV of that edge at Γ, where the gap counts as direct. Their density-of-states mass, with all bands and valleys, is 44.0 mₑ. At the edge's own wavevector, the next band of its spin lies 1.20 eV lower. Among the states within 0.1 eV of the edge, that vertical distance falls to about 1.06 eV.", "A check of the slopes at some points suggests that the interpolation makes the electrons about 9% too light."], "on_the_method": {"known_error": "We have no test on magnets or on bands as narrow as its electrons' and holes', whose masses depend strongly on the functional and the U, and whose real carriers often hop as small polarons."}}, "run_times": {"this_property": ["r²SCAN+U single point with band energies, 4 runs (16 atoms, 192 k-points, spin-polarised): from 34 s (bands at 148 k-points) to 78 s (bands at 306 k-points) on 16 vCPUs, summing to 3.1 min.", "BoltzTraP2, band interpolation and Boltzmann transport (16 atoms, 16 bands, 418 irreducible k-points): 8 s on 4 vCPUs (Intel Xeon).", "Together these used 51 vCPU-minutes."]}}